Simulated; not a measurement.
{"material": "amorphous La₄₄W₃₀Nb₂₆ oxide", "family": "optical oxide films and glasses", "design": {"base": "La", "second": "Nb", "second_percent": 26, "third": "W", "third_percent": 30, "fourth": null, "fourth_percent": 0}, "nominal_atomic_percent": {"La": 13.71, "Nb": 8.1, "O": 68.85, "W": 9.35}, "method": "One cell of this glass, which learned potentials quenched from the melt and DFT then relaxed. One cell's values scatter about the glass's. Springs kept the hot anions from pairing. So fast a quench leaves more disorder than a real glass has, and the composition may really crystallise or unmix. VASP then calculated the cells in r²SCAN+rVV10 at one k-point, without spin. A cell counts as relaxed if no force is over 0.15 eV/Å. A learned potential proposes how the ions follow a strain or a field, and directions in which it slides are pinned. That can leave one cell's modulus a fifth too high. The moduli are Voigt's averages, an upper bound. Neighbours are counted within 1.32 times the cation's usual distance to its three nearest anions, and their means are over the cations. The mean bond length averages each kind of bond's median. The formation energy is from the elements' crystals and molecules, whose runs had their own cutoff and k-meshes, with no correction. The electrons' responses are plain r²SCAN's. The spectrum is of independent electrons on a finer mesh, with the empty bands raised by HSE06's shift. Tauc's line is fitted where α is 30,000 to 200,000 per cm, and no gap is given where it ends well below the cells' lowest transitions. The index is at 633 nm, from ε∞ in a finite field, with that spectrum's dispersion.", "check_against_measurements": {"summary": "Against measurements on dense films and bulk glasses of oxides and oxynitrides, this method's mean error, and its root-mean-square error in a change, were: density 1% low and 5% (45 cases); Young's modulus 18% low and 21% (29 cases); index 1% high and 3% (34 cases); dielectric constant κ 3% low and 37% (76 cases); Tauc gap 13% low and 23% (31 cases, and 1 with no value). Over amorphous materials of all sorts, they were 1% high and 2% for 50 bond lengths, and 1% high and 13% for 53 coordination numbers. No formation energy or thermal conductivity was compared.", "properties": {"density": {"bar": "met", "least_change_taken_as_resolved": "12%"}, "Young's modulus": {"bar": "missed, with an error in a change of 21% (23% among films), against a bar of 11% and 64% for predicting no change", "least_change_taken_as_resolved": "26%"}, "refractive index": {"bar": "missed, with an error in a change of 4.1% among films, against a bar of 3.5% and 19% for predicting no change", "least_change_taken_as_resolved": "7%"}, "dielectric constant κ": {"bar": "missed, with an error in a change of 37% (45% among films), against a bar of 15% and 90% for predicting no change", "least_change_taken_as_resolved": "57%"}, "Tauc gap": {"bar": "missed, with an error in a change of 23%, against a bar of 9% and 39% for predicting no change", "least_change_taken_as_resolved": "26%"}, "mean bond length": {"bar": "missed, with an error in a change of 2.7% among films, against a bar of 2% and 22% for predicting no change", "least_change_taken_as_resolved": "4%"}, "mean coordination number": {"bar": "missed, with an error in a change of 13% (15% among films), against a bar of 10% and 69% for predicting no change", "least_change_taken_as_resolved": "17%"}}}, "known_limit": "In the comparison with measurements, five of nine films with much La or Zr had a calculated κ of 1.6 to 1.8 times the measured one, though two of LaLuO₃ had a third too little. So a rise in κ that comes from adding either may not be real.", "atoms_in_the_cell": {"La": 14, "Nb": 8, "O": 71, "W": 10}, "density_g_per_cm3": 5.91, "youngs_modulus_gpa": 51.712, "mean_coordination": 6.094, "mean_bond_length_angstrom": 2.2, "formation_energy_ev_per_atom": -3.057, "bulk_modulus_gpa": 39.848, "shear_modulus_gpa": 20.142, "failures": [], "structure_from_the_learned_potential": {"cubic_cell_side_angstrom": 11.837, "positions_angstrom": {"La": [[10.494, 0.986, 11.363], [7.781, 4.013, 3.714], [8.222, 11.13, 4.633], [5.58, 3.305, 8.22], [6.297, 8.565, 7.704], [3.132, 0.629, 1.911], [2.72, 4.942, 10.095], [10.36, 8.561, 7.881], [6.744, 8.769, 1.899], [10.716, 9.034, 1.617], [1.949, 6.367, 3.705], [1.528, 1.93, 5.543], [4.953, 11.32, 10.455], [11.255, 4.137, 9.262]], "Nb": [[2.956, 10.802, 6.978], [8.566, 9.496, 10.9], [11.649, 0.436, 8.219], [0.276, 7.744, 10.6], [9.236, 2.17, 6.559], [2.208, 1.58, 9.86], [4.224, 9.35, 4.377], [0.513, 10.04, 4.712]], "O": [[9.941, 6.809, 5.288], [8.141, 9.099, 6.069], [10.73, 6.676, 0.883], [7.525, 4.891, 8.794], [3.45, 1.787, 4.023], [2.706, 7.228, 10.993], [10.984, 1.399, 6.49], [8.465, 11.551, 9.667], [3.238, 11.198, 8.752], [6.29, 4.801, 1.988], [1.072, 11.243, 6.766], [10.023, 3.889, 7.228], [8.112, 8.82, 9.142], [7.709, 6.739, 6.733], [3.828, 10.646, 3.175], [4.683, 4.784, 11.396], [0.462, 5.82, 10.561], [10.672, 10.765, 8.411], [8.865, 8.766, 3.47], [0.696, 4.855, 2.003], [2.279, 9.523, 5.341], [7.775, 11.052, 2.25], [9.77, 4.596, 2.505], [3.544, 0.422, 6.082], [8.49, 0.222, 6.84], [9.892, 10.593, 11.757], [3.771, 7.846, 3.486], [0.619, 0.272, 9.98], [5.782, 1.532, 6.753], [0.511, 8.644, 3.47], [8.753, 1.905, 4.814], [11.693, 2.282, 3.754], [9.895, 1.171, 1.949], [4.434, 9.561, 6.469], [4.08, 5.292, 8.112], [8.563, 8.352, 0.577], [7.185, 2.11, 2.388], [1.253, 2.997, 10.561], [3.434, 5.466, 2.121], [0.678, 8.802, 0.233], [6.167, 1.276, 9.515], [10.329, 8.268, 10.369], [3.712, 3.302, 6.444], [10.621, 3.763, 11.721], [0.719, 8.287, 8.91], [10.65, 11.0, 3.517], [3.152, 6.43, 5.818], [9.972, 6.109, 8.284], [1.482, 4.826, 7.947], [3.812, 9.737, 0.261], [5.985, 0.432, 4.293], [1.684, 4.42, 5.243], [7.37, 6.564, 4.038], [5.472, 0.365, 0.94], [8.051, 1.17, 11.754], [4.906, 8.664, 9.763], [3.653, 2.732, 9.421], [7.915, 4.089, 6.13], [1.111, 11.812, 3.955], [0.603, 0.708, 1.366], [6.124, 9.326, 4.172], [5.71, 3.203, 4.542], [10.544, 1.788, 9.088], [1.473, 1.696, 8.005], [4.19, 2.803, 1.511], [3.087, 0.678, 11.29], [7.962, 2.255, 8.074], [10.989, 9.543, 5.793], [6.856, 10.052, 11.516], [6.304, 10.862, 8.152], [5.312, 7.366, 0.549]], "W": [[5.011, 1.672, 5.08], [11.4, 0.8, 2.844], [10.944, 4.948, 1.233], [7.181, 0.704, 1.364], [7.428, 0.424, 8.449], [8.483, 7.674, 4.877], [2.813, 4.905, 6.694], [8.566, 5.269, 7.448], [4.681, 4.482, 1.323], [4.159, 8.198, 11.325]]}}, "structure_relaxed_by_dft": {"cubic_cell_side_angstrom": 11.674, "positions_angstrom": {"La": [[10.337, 1.008, 11.208], [7.883, 3.987, 3.516], [8.027, 10.879, 4.603], [5.577, 3.332, 8.19], [6.093, 8.321, 7.713], [3.095, 0.72, 1.911], [2.646, 4.875, 9.973], [10.263, 8.379, 7.879], [6.631, 8.454, 1.96], [10.529, 9.006, 1.7], [1.994, 6.266, 3.498], [1.465, 2.057, 5.465], [4.873, 11.108, 10.393], [11.118, 3.997, 9.041]], "Nb": [[2.964, 10.743, 6.886], [8.413, 9.28, 10.802], [11.457, 0.404, 8.073], [0.261, 7.627, 10.691], [9.039, 2.096, 6.412], [2.207, 1.531, 9.69], [4.15, 9.241, 4.318], [0.478, 9.944, 4.706]], "O": [[9.518, 6.306, 5.304], [7.993, 8.854, 6.098], [11.034, 6.778, 0.988], [7.585, 4.752, 8.619], [3.374, 1.949, 3.943], [2.493, 7.045, 11.16], [10.787, 1.293, 6.336], [8.286, 11.274, 9.561], [3.149, 11.289, 8.655], [6.447, 4.806, 1.775], [1.041, 11.066, 6.673], [9.959, 3.794, 6.975], [7.955, 8.582, 9.05], [7.319, 6.51, 6.6], [3.794, 10.605, 3.209], [4.749, 4.691, 11.03], [0.3, 5.58, 10.696], [10.482, 10.584, 8.347], [8.793, 8.53, 3.535], [0.833, 4.511, 1.778], [2.292, 9.456, 5.269], [7.685, 10.792, 2.232], [9.756, 4.713, 2.154], [3.491, 0.525, 5.973], [8.309, 0.147, 6.756], [9.682, 10.442, 11.632], [3.773, 7.815, 3.25], [0.614, 0.263, 9.827], [5.736, 1.604, 6.639], [0.58, 8.576, 3.442], [8.613, 1.762, 4.665], [11.393, 2.4, 3.739], [9.616, 1.093, 1.968], [4.389, 9.466, 6.427], [4.09, 5.393, 8.011], [8.476, 8.141, 0.666], [7.103, 2.138, 2.333], [1.252, 2.944, 10.428], [3.524, 5.377, 1.963], [0.665, 8.981, 0.188], [6.036, 1.256, 9.437], [10.156, 8.117, 10.322], [3.75, 3.4, 6.308], [10.428, 3.604, 11.415], [0.744, 7.951, 8.95], [10.481, 10.859, 3.58], [3.225, 6.505, 5.646], [9.892, 6.006, 8.08], [1.502, 4.888, 7.819], [3.734, 9.583, 0.455], [5.877, 0.518, 4.168], [1.693, 4.517, 5.131], [7.048, 6.514, 3.897], [5.428, 0.301, 0.981], [7.913, 1.12, 11.551], [4.557, 8.52, 9.678], [3.586, 2.746, 9.223], [7.816, 3.9, 5.977], [1.051, 0.103, 3.929], [0.52, 0.812, 1.387], [6.078, 9.214, 4.194], [5.728, 3.287, 4.362], [10.331, 1.735, 8.926], [1.349, 1.798, 7.861], [4.363, 2.777, 1.391], [3.059, 0.716, 11.182], [7.863, 2.191, 8.007], [10.853, 9.255, 5.755], [6.664, 9.726, 11.391], [6.095, 10.665, 8.111], [5.229, 7.145, 0.51]], "W": [[4.967, 1.812, 4.966], [11.163, 0.872, 2.875], [11.028, 4.923, 0.914], [7.141, 0.668, 1.388], [7.267, 0.369, 8.357], [8.214, 7.451, 4.88], [2.873, 5.005, 6.579], [8.509, 5.181, 7.191], [4.821, 4.457, 1.146], [3.976, 8.046, 11.312]]}}, "run_times": ["melt and quench on the learned potential PET-MAD-S 1.6 (with VASP's single points, to correct its pressure), 6 runs (99 to 103 atoms): 7,924 to 17,764 s each on 4 vCPUs (AMD EPYC).", "r²SCAN+rVV10 relaxation in VASP, 6 runs (99 to 103 atoms): 3,011 to 10,565 s each on 16 vCPUs (AMD EPYC).", "r²SCAN response to a field in VASP, 4 runs (99 to 103 atoms): 4,484 to 6,219 s each on 16 vCPUs (AMD EPYC, Intel Xeon).", "r²SCAN+rVV10 force constants in VASP, 4 runs (99 to 103 atoms): 1,278 to 1,511 s each on 16 vCPUs (AMD EPYC).", "r²SCAN+rVV10 elastic constants in VASP, 6 runs (99 to 103 atoms): 1,664 to 3,647 s each on 16 vCPUs (AMD EPYC, Intel Xeon).", "HSE06 levels in VASP, 4 runs (99 to 103 atoms): 450 to 603 s each on 16 vCPUs (AMD EPYC).", "r²SCAN optical spectrum in VASP, 4 runs (99 to 103 atoms): 1,017 to 1,688 s each on 16 vCPUs (AMD EPYC, Intel Xeon).", "a step, with no result, 2 runs: 9,551 to 10,536 s each on 16 vCPUs (AMD EPYC, Intel Xeon)."]}